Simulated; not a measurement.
{"formula": "In4(P2S6)3", "space_group": "P2_1/c", "property": "formation and cohesive energy", "units": {"formation energy": "eV per atom", "cohesive energy": "eV per atom"}, "notes": ["The measured volume is a single paper's, mostly at room temperature, and other papers' can differ from it by 1 or 2%.", "These energies are for 0 K, without zero-point motion, and without spin–orbit coupling unless their method names it.", "The starting structure is a measured one from the Crystallography Open Database, with 56 atoms in the primitive cell.", "A method without structure_from relaxed the crystal itself. Its time sums all of its runs on this crystal, with any search of magnetic orders. A method with structure_from starts from that ground state, whose runs its time leaves out, and so does one with relaxed_again_from, which then relaxes the crystal by its own method. Runs on elements and free atoms, which many crystals share, are mostly left out too. Machines differ, so like runs' times can differ severalfold. K-points are counted before symmetry."], "caution": "Some of these results are doubtful; see the notes after them.", "calculated": {"the local density approximation": [{"method": "LDA", "program": "our DFT code", "notes": ["Its PAW files were made for PBE, and in tests two programs' LDA formation energies typically differed by 0.01 eV per atom, and by 0.02 in oxides."], "values": {"formation energy": -0.398}, "vCPU_hours": 0.58, "longest_run": "Our DFT code, LDA relaxation (56 atoms, 12 k-points, 10 steps): 47 s on 16 vCPUs (Intel Xeon)"}], "GGAs": [{"method": "BLYP", "program": "our DFT code", "caution": "Some of these results are doubtful; see the notes after them.", "values": {"formation energy": -0.334}, "vCPU_hours": 1.6, "longest_run": "Our DFT code, BLYP relaxation (56 atoms, 12 k-points, 26 steps): 2.7 min on 16 vCPUs (AMD EPYC)"}, {"method": "PBE", "program": "VASP 6.6.1", "values": {"formation energy": -0.369}}, {"method": "PBE", "program": "our DFT code", "values": {"formation energy": -0.371}, "vCPU_hours": 0.7, "longest_run": "Our DFT code, PBE relaxation (56 atoms, 12 k-points, 14 steps): 46 s on 16 vCPUs (AMD EPYC)"}, {"method": "PBEsol", "program": "our DFT code", "values": {"formation energy": -0.391}, "vCPU_hours": 1.0, "longest_run": "Our DFT code, PBEsol relaxation (56 atoms, 36 k-points, 2 steps): 67 s on 16 vCPUs (Intel Xeon)"}, {"method": "PBEsol", "program": "VASP 6.6.1", "values": {"formation energy": -0.39}}, {"method": "revPBE", "program": "our DFT code", "caution": "Some of these results are doubtful; see the notes after them.", "values": {"formation energy": -0.335}, "vCPU_hours": 1.3, "longest_run": "Our DFT code, revPBE relaxation (56 atoms, 12 k-points, 14 steps): 61 s on 16 vCPUs (AMD EPYC)"}, {"method": "RPBE", "program": "our DFT code", "caution": "Some of these results are doubtful; see the notes after them.", "values": {"formation energy": -0.333}, "vCPU_hours": 0.9, "longest_run": "Our DFT code, RPBE relaxation (56 atoms, 12 k-points, 15 steps): 55 s on 16 vCPUs (AMD EPYC)"}], "GGAs with dispersion forces": [{"method": "BEEF-vdW", "program": "VASP 6.6.1", "values": {"formation energy": -0.378}}, {"method": "optB86b-vdW", "program": "VASP 6.6.1", "values": {"formation energy": -0.396}}, {"method": "optB88-vdW", "program": "VASP 6.6.1", "values": {"formation energy": -0.395}}, {"method": "PBE+D3", "program": "our DFT code", "values": {"formation energy": -0.399}, "vCPU_hours": 0.72, "longest_run": "Our DFT code, PBE+D3 single point with band energies (56 atoms, 12 k-points, bands at 35 k-points): 57 s on 16 vCPUs (Intel Xeon)"}, {"method": "rev-vdW-DF2", "program": "VASP 6.6.1", "values": {"formation energy": -0.392}}, {"method": "revPBE+D3", "program": "our DFT code", "values": {"formation energy": -0.411}, "vCPU_hours": 0.73, "longest_run": "Our DFT code, revPBE+D3 relaxation (56 atoms, 12 k-points, 10 steps): 43 s on 16 vCPUs (Intel Xeon)"}, {"method": "rVV10", "program": "VASP 6.6.1", "values": {"formation energy": -0.378}}, {"method": "vdW-DF-cx", "program": "VASP 6.6.1", "values": {"formation energy": -0.396}}, {"method": "vdW-DF2", "program": "VASP 6.6.1", "values": {"formation energy": -0.358}}, {"method": "vdW-DF3-opt2", "program": "VASP 6.6.1", "values": {"formation energy": -0.393}}], "meta-GGAs": [{"method": "LAK", "program": "VASP 6.6.1", "values": {"formation energy": -0.522}}, {"method": "MS2", "program": "VASP 6.6.1", "values": {"formation energy": -0.42}}, {"method": "revTPSS", "program": "VASP 6.6.1", "notes": ["In our tests this functional took one or more elements, which it isn't run on, to energies that seem too low by over 0.1 eV per atom. A compound could do the same."], "caution": "Some of these results are doubtful; see the notes after them.", "values": {"formation energy": -0.396}}, {"method": "r²SCAN", "program": "our DFT code", "values": {"formation energy": -0.49, "cohesive energy": 3.46}, "vCPU_hours": 0.88, "longest_run": "Our DFT code, r²SCAN relaxation (56 atoms, 12 k-points, 9 steps): 58 s on 16 vCPUs (AMD EPYC)"}, {"method": "r²SCAN", "program": "VASP 6.6.1", "values": {"formation energy": -0.489, "cohesive energy": 3.44}}, {"method": "r²SCAN", "program": "ABINIT 10.8.3", "values": {"formation energy": -0.483}, "notes_on_the_results": {"notes": ["Its formation energy is from fcc In (space group Fm-3m), black P (space group Cmce; measured enthalpies usually start from red P or else from white P, which lies higher) and orthorhombic S₈ (space group Fddd)."]}}, {"method": "r²SCAN+D3", "program": "our DFT code", "values": {"formation energy": -0.498}, "vCPU_hours": 0.93, "longest_run": "Our DFT code, r²SCAN+D3 single point with band energies (56 atoms, 12 k-points, bands at 28 k-points): 61 s on 16 vCPUs (Intel Xeon)"}, {"method": "r²SCAN+D4", "program": "our DFT code", "values": {"formation energy": -0.497}, "vCPU_hours": 0.66, "longest_run": "Our DFT code, r²SCAN+D4 relaxation (56 atoms, 12 k-points, 8 steps): 46 s on 16 vCPUs (AMD EPYC)"}, {"method": "r²SCAN+rVV10", "program": "our DFT code", "values": {"formation energy": -0.495, "cohesive energy": 3.61}, "vCPU_hours": 0.86, "longest_run": "Our DFT code, r²SCAN+rVV10 relaxation (56 atoms, 36 k-points, 2 steps): 59 s on 16 vCPUs (Intel Xeon)", "notes_on_the_results": {"notes": ["Its formation energy is from fcc In (space group Fm-3m), black P (space group Cmce; measured enthalpies usually start from red P or else from white P, which lies higher) and orthorhombic S₈ (space group Fddd)."]}}, {"method": "SCAN", "program": "VASP 6.6.1", "values": {"formation energy": -0.484}}], "hybrid functionals": [{"method": "B3LYP", "program": "our DFT code", "caution": "Some of these results are doubtful; see the notes after them.", "values": {"formation energy": -0.412}, "vCPU_hours": 11, "longest_run": "Our DFT code, B3LYP relaxation (56 atoms, 6 k-points, 20 steps): 13 min on 32 vCPUs (Intel Xeon)"}, {"method": "HSE06", "program": "our DFT code", "values": {"formation energy": -0.444}, "vCPU_hours": 3.4, "longest_run": "Our DFT code, HSE06 relaxation (56 atoms, 6 k-points, 7 steps): 2.8 min on 32 vCPUs (AMD EPYC)"}, {"method": "HSE06+D3", "program": "our DFT code", "values": {"formation energy": -0.469}, "vCPU_hours": 4.3, "longest_run": "Our DFT code, HSE06+D3 relaxation (56 atoms, 6 k-points, 7 steps): 5.2 min on 32 vCPUs (AMD EPYC)"}, {"method": "HSEsol", "program": "our DFT code", "values": {"formation energy": -0.461}, "vCPU_hours": 16, "longest_run": "Our DFT code, HSEsol relaxation (56 atoms, 6 k-points, 7 steps): 22 min on 32 vCPUs (AMD EPYC)"}, {"method": "PBE0", "program": "our DFT code", "values": {"formation energy": -0.452}, "vCPU_hours": 6.5, "longest_run": "Our DFT code, PBE0 relaxation (56 atoms, 6 k-points, 8 steps): 6.5 min on 32 vCPUs (Intel Xeon)"}, {"method": "r²SCAN0", "program": "our DFT code", "values": {"formation energy": -0.527}, "vCPU_hours": 4.6, "longest_run": "Our DFT code, r²SCAN0 relaxation (56 atoms, 6 k-points, 8 steps): 5.7 min on 32 vCPUs (AMD EPYC)"}, {"method": "r²SCANh", "program": "our DFT code", "values": {"formation energy": -0.505}, "vCPU_hours": 3.2, "longest_run": "Our DFT code, r²SCANh single point with band energies (56 atoms, 4 k-points, bands at 2 k-points): 2.2 min on 32 vCPUs (Intel Xeon)"}]}, "without_a_value": [{"methods": ["AM05 in VASP"], "why": "It ran, and gave no value of this that we count. Its report says: Elemental S couldn't be calculated in AM05, so there is no formation energy."}, {"methods": ["r²SCAN-L in VASP"], "why": "Our set-up doesn't run it."}, {"methods": ["OFR2 in VASP"], "why": "Our set-up doesn't run it."}], "notes_on_the_results": {"notes_on_several_methods": [{"methods": ["LDA", "BLYP", "PBE", "PBEsol", "revPBE", "RPBE", "BEEF-vdW", "optB86b-vdW", "optB88-vdW", "rev-vdW-DF2", "vdW-DF-cx", "vdW-DF2", "vdW-DF3-opt2", "LAK", "MS2", "revTPSS", "r²SCAN in our DFT code", "r²SCAN in VASP 6.6.1", "SCAN", "B3LYP", "HSE06", "HSEsol", "PBE0", "r²SCAN0", "r²SCANh"], "note": "Its formation energy is from tetragonal In (space group I4/mmm), black P (space group Cmce; measured enthalpies usually start from red P or else from white P, which lies higher) and orthorhombic S₈ (space group Fddd)."}, {"methods": ["BLYP", "revPBE", "RPBE", "revTPSS", "B3LYP"], "note": "Its relaxation moved far from the starting structure, so its bonding may differ from the real crystal's."}, {"methods": ["BLYP", "revPBE", "RPBE", "revTPSS", "B3LYP"], "note": "Its layers, chains or molecules are all but unbound in this functional, so its volume probably depends on where the relaxation stopped."}, {"methods": ["PBE+D3", "revPBE+D3", "rVV10", "r²SCAN+D3", "r²SCAN+D4", "HSE06+D3"], "note": "Its formation energy is from fcc In (space group Fm-3m, not its usual form), black P (space group Cmce; measured enthalpies usually start from red P or else from white P, which lies higher) and orthorhombic S₈ (space group Fddd)."}]}}